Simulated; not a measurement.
{"series": "F between two crystals of Mo(110)", "what_changes": "its amount", "about": "These values are gathered from the members' own records, and the series may have further members that aren't given here. A pair of members is compared in the methods that have both. The methods disagree on it if two put it in opposite orders, each by more than any stated margin, and it's otherwise too close to tell if one is within that margin. Signs are counted likewise. A percentage is null where the mean size is within the margin. Agreement between methods doesn't show that they're right.", "quantities": [{"quantity": "the specific resistance at 300 K, in fΩ m²", "methods_and_checks": ["Landauer transmission at zero bias between perfect leads, by plane-wave DFT, with every method on one structure. The value is 1/G − (1/G₁ + 1/G₂)/2, where G₁ and G₂ are the ballistic conductances of the two leads alone. A join with foreign atoms is in the lowest form that was found with the conductors' faces free to rearrange, and not as a process would leave it. Leads of one conductor are aligned or twinned, so their clean join has no ordinary grain boundary and little or no resistance, whereas two conductors' has its own. Its values can differ twofold between nearly tied forms, or between repeats. This method missed its lab check. On sharp joins of 27 pairs of elemental metals, the main method differed from the resistances measured in cold, mostly sputtered multilayers by a factor of 1.8 on average, with 16 too high, and several off by over threefold. A magnet counted by a quarter of the sum of its two spins' resistances. Without the 4 pairs that mix most in those samples the mean factor was 1.6. Where two pairs' measurements differ by over 75%, it ordered them rightly 83% of the time. Through a layer of h-BN it was many orders of magnitude under the one measurement, whose transferred sheet may not have been in clean contact. We found no usable measurement for a conducting liner, a residue or a compound's join."], "members": [{"member": "about 3 F atoms per nm²", "note": "It has 3.6 per nm². From the bottom up, the repeat's layers of atoms around the F are 8 Mo / 7 Mo + 2 F / 8 Mo, with 2.3 and 2.3 Å between their mean heights. The plane there that the fewest bonds between the leads' atoms cross has 87% as many as in the lower crystal, counting a bond as fading from 2.81 to 3.14 Å. Other forms, in r²SCAN: 0.4 (0.03 J/m² higher) and 0.491 (0.11 J/m² higher).", "r²SCAN": 0.384, "PBEsol": 0.37, "LAK": 0.409}, {"member": "about 7.5 F atoms per nm²", "note": "It has 7.1 per nm². From the bottom up, the repeat's layers of atoms around the F are 8 Mo / 6 Mo + 4 F / 8 Mo, with 2.3 and 2.3 Å between their mean heights. The plane there that the fewest bonds between the leads' atoms cross has 69% as many as in the lower crystal, counting a bond as fading from 2.81 to 3.14 Å. Other forms, in r²SCAN: 0.729 (0.10 J/m² higher) and 0.788 (0.10 J/m² higher).", "r²SCAN": 0.757, "PBEsol": 0.71, "LAK": 0.813}, {"member": "about 12 F atoms per nm²", "note": "It has 12.5 per nm². From the bottom up, the repeat's layers of atoms around the F are 8 Mo / 8 Mo / 1 F / 6 Mo / 5 F / 6 Mo / 1 F / 8 Mo / 8 Mo, with 2.2, 1.5, 0.7, 1.3, 1.3, 0.7, 1.5 and 2.2 Å between their mean heights. The plane there that the fewest bonds between the leads' atoms cross has 24% as many as in the lower crystal, counting a bond as fading from 2.81 to 3.14 Å. Other forms, in r²SCAN: 1.62 (0.00 J/m² higher) and 1.55 (0.01 J/m² higher)."}]}, {"quantity": "the least work of separation that was found, with the foreign atoms free to take either face, in J/m²", "methods_and_checks": ["Plane-wave DFT, at 0 K, with the other methods as single points. A join with foreign atoms is in the lowest form that was found with the conductors' faces free to rearrange, and not as a process would leave it. Leads of one conductor are aligned or twinned, so their clean join has no ordinary grain boundary and little or no resistance, whereas two conductors' has its own. Its values can differ twofold between nearly tied forms, or between repeats. The work of separation is the least that was found for a cut at the join, with the foreign atoms free to take any place on either face, so a fast crack may need more. The leads' atoms only relax after each such move, though that can rebuild a face. None comes from or goes to the bulk on parting, so the faces keep any vacancies of the join. Works of adhesion missed our lab check, on 12 similar pairs, nearly all with Cu. Clean cells at 0 K differed from the measurements, most of which were made hot, by 99% of their size on average (10 too high)."], "members": [{"member": "about 3 F atoms per nm²", "note": "It has 3.6 per nm². From the bottom up, the repeat's layers of atoms around the F are 8 Mo / 7 Mo + 2 F / 8 Mo, with 2.3 and 2.3 Å between their mean heights. The plane there that the fewest bonds between the leads' atoms cross has 87% as many as in the lower crystal, counting a bond as fading from 2.81 to 3.14 Å.", "r²SCAN": 4.08, "PBEsol": 4.27, "RPBE": 3.27}, {"member": "about 7.5 F atoms per nm²", "note": "It has 7.1 per nm². From the bottom up, the repeat's layers of atoms around the F are 8 Mo / 6 Mo + 4 F / 8 Mo, with 2.3 and 2.3 Å between their mean heights. The plane there that the fewest bonds between the leads' atoms cross has 69% as many as in the lower crystal, counting a bond as fading from 2.81 to 3.14 Å.", "r²SCAN": 2.44, "PBEsol": 2.57, "RPBE": 1.62}, {"member": "about 12 F atoms per nm²", "note": "It has 12.5 per nm². From the bottom up, the repeat's layers of atoms around the F are 8 Mo / 8 Mo / 1 F / 6 Mo / 5 F / 6 Mo / 1 F / 8 Mo / 8 Mo, with 2.2, 1.5, 0.7, 1.3, 1.3, 0.7, 1.5 and 2.2 Å between their mean heights. The plane there that the fewest bonds between the leads' atoms cross has 24% as many as in the lower crystal, counting a bond as fading from 2.81 to 3.14 Å. A small or negative work, as in RPBE, is unsure, since these methods have no long-range dispersion and only r²SCAN relaxed the gap."}]}]}